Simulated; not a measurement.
{"formula": "LaCo3Ga2", "space_group": "P6/mmm", "property": "surface energy and work function", "of": {"face": "(2 0 -2 1)", "terminations": ["2 Co, with Co at 0.23 Å beneath it as cut", "2 Ga, with 2 Co at 0.39 Å beneath it as cut"]}, "method": {"name": "r²SCAN on a slab", "program": "dft", "known_error": "In our r²SCAN tests on four faces of Fe and Ni, work functions were 0.25 to 1.0 eV too low, and Fe's mean surface energy matched measurement; other magnets' are untested."}, "notes": ["The slab was started in the crystal's magnetic order, and no other was tried at the face.", "The surface stress is rough: in our test on one face of a metal, it went from 0.8 to 1.9 N/m with the mesh and the thickness.", "The moments are sizes, for each element's outermost atoms, however deep those lie. Each is within a sphere whose radius is about 0.4 of its atom's shortest bond, so a change in that bond at the face changes the value by that alone.", "The cut breaks 17.9 Co–Ga (2.46 to 2.65 Å), 14.0 La–Co (2.81 to 3.28 Å), 12.0 La–Ga (3.12 to 3.40 Å), 8.0 Co–Co (2.50 to 2.81 Å), 3.0 La–La (3.99 Å) and 2.0 Ga–Ga (2.76 Å) bonds per nm², for the two new faces together.", "The slab's two sides differ, so its energy and stress are their means, and any pair of numbers is in the order of the terminations.", "The slab is bare and stoichiometric. A learned potential (PET-OMat) chose its cut and starting positions, from which r²SCAN relaxed it, with its middle held. A reconstruction may have been missed, and no other thickness was tried.", "The remaining notes are on the crystal's structure and ground state.", "r²SCAN puts the magnetic metals Cr, Fe and Co too low in energy beside many of their compounds, so one that has been made can seem unstable, most of all where that element is among its competing phases.", "r²SCAN can give a metal moments that are too large, or that the real one lacks, and can choose the wrong order."], "structure": {"cell": {"a": 8.993, "c": 3.995}, "sites": [["La", "1a", 0, 0, 0], ["La", "2d", "1/3", "2/3", 0.5], ["Co", "3f", 0.5, 0, 0], ["Co", "6l", 0.1804, 0.3608, 0], ["Ga", "6k", 0.3066, 0, 0.5]], "relaxed_in": "r²SCAN", "starting_structure": "a calculated one from the Materials Project", "slab": {"atoms": 72, "thickness_A": 11.2, "surface_cell": {"a": 8.99, "b": 12.03, "gamma": 68.1}}}, "values": {"mean_surface_energy_J_per_m2": 1.4, "work_function_eV": [3.64, 4.02], "mean_tensile_surface_stress_averaged_over_directions_N_per_m": 2.0, "outer_atoms_move_out_from_slab_middle_A": [{"Co": -0.29}, {"Ga": 0.06}], "moment_within_spheres_of_topmost_atoms_μB": [{"Co": 1.41}, {"Co": 0.39}], "their_moment_within_spheres_in_the_crystal_μB": [{"Co": 1.08}, {"Co": 1.08}]}, "ground_state": {"method": "r²SCAN", "program": "dft", "energy_above_hull_meV_per_atom": 158, "magnetic_order": "antiferromagnetic"}, "notes_on_the_results": {"notes": ["Another cut of this face gives 1.38 J/m².", "The remaining notes are on the crystal's structure and ground state.", "Another structure of this formula, one built by analogy with a form of CeCo₃Ga₂, in space group P-62m, lies 12 meV per atom below the crystal."]}, "run_times": {"this_property": ["The learned potential PET-OMat, first guess at the structure, which DFT may not use (36 atoms): 12 s on 4 vCPUs (AMD EPYC).", "The learned potential PET-OMat, screening and relaxations of candidate slabs, 3 runs (at most 96 atoms): from 92 s (3 faces) to 1.9 min (1 face) on 16 vCPUs (AMD EPYC), summing to 5.0 min.", "r²SCAN relaxation in a fixed cell, 2 runs (72 atoms, spin-polarised, cell with vacuum): 6.8 min (25 k-points, 6 steps) and 17 min (15 k-points, 8 steps) on 16 vCPUs (AMD EPYC).", "r²SCAN single point, 3 runs (spin-polarised): from 3.4 min (36 atoms, 588 k-points) to 9.3 min (72 atoms, 49 k-points, cell with vacuum) on 16 vCPUs (AMD EPYC), summing to 19 min.", "r²SCAN relaxation in a fixed cell, 2 runs (72 atoms, spin-polarised, cell with vacuum): 28 s (25 k-points, 9 steps) and 36 s (15 k-points, 10 steps) on one H100 GPU.", "r²SCAN relaxation in a fixed cell, 2 runs (72 atoms, 25 k-points, spin-polarised, cell with vacuum): 4.4 min (7 steps) and 5.4 min (8 steps) on 16 vCPUs (AMD EPYC).", "r²SCAN single point, 2 runs (72 atoms, spin-polarised, cell with vacuum): 6.5 min (49 k-points) and 8.3 min (35 k-points) on 32 vCPUs (AMD EPYC).", "r²SCAN single point, 3 runs (spin-polarised): from 4 s (36 atoms, 441 k-points) to 11 s (36 atoms, 420 k-points) on one H100 GPU, summing to 23 s.", "r²SCAN single point, 2 runs (spin-polarised): 3.1 min (36 atoms, 441 k-points) and 6.2 min (72 atoms, 49 k-points, cell with vacuum) on 16 vCPUs.", "Together these used 26 vCPU-hours and 86 s of an H100.", "These runs were for 6 cuts of its faces together."]}}